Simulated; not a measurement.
{"formula": "CaMgSiO4", "space_group": "Pnma", "property": "shifts of the vibrations at Γ with pressure", "method": {"name": "harmonic modes at Γ, from force constants by perturbation theory in r²SCAN, in cells with 2% less and more volume, with the shape and atoms relaxed", "program": "The DFT code, with our own scripts for the modes and their slopes", "known_error": "In our tests on 14 insulators without moments, half of 62 measured slopes, all under 10 cm⁻¹ per GPa, were met within 0.4, and nine in ten within 1.1."}, "notes": ["A Grüneisen parameter is −d ln ν/d ln V, and a slope is that times the frequency over the bulk modulus, both at zero pressure and 0 K.", "In our tests, two codes' Grüneisen parameters differed by up to 0.15 for lines above 170 cm⁻¹, and mostly by up to 0.4 for those from 90 to 150, and none under 90 was compared. For a line near 90 cm⁻¹ that pressure softens fast, they were −5.9 and −4.4.", "Polar modes are taken at their transverse frequencies.", "The remaining notes are on the crystal's structure and ground state.", "The gap in r²SCAN is typically 20 to 30% too narrow, by our tests."], "caution": "The crystal's structure or ground state is in some doubt; see the notes after the results.", "structure": {"cell": {"a": 11.091, "b": 6.366, "c": 4.815}, "sites": [["Ca", "4c", 0.2236, 0.25, 0.4777], ["Mg", "4a", 0, 0, 0], ["Si", "4c", 0.4194, 0.25, 0.911], ["O", "4c", 0.0518, 0.25, 0.7476], ["O", "4c", 0.4232, 0.25, 0.2469], ["O", "8d", 0.1469, 0.5448, 0.2723]], "relaxed_in": "r²SCAN", "starting_structure": "a measured one from the Crystallography Open Database"}, "values": {"highest_mode_slope_cm-1_per_GPa": 5.2, "highest_mode_gruneisen_parameter": 0.59, "least_gruneisen_parameter_of_modes_from_50_cm-1": 0.0, "modes": [{"frequency_cm-1": 94, "symmetry": "Au", "allowed_in": "neither Raman nor infrared", "gruneisen_parameter": 0.0, "slope_cm-1_per_GPa": 0.0, "kinetic_energy_and_motion": "O 45%, Mg 24%, Si 22%; shifts SiO₄ groups"}, {"frequency_cm-1": 121, "symmetry": "B3u", "allowed_in": "infrared", "gruneisen_parameter": 1.8, "slope_cm-1_per_GPa": 2.0, "kinetic_energy_and_motion": "O 46%, Mg 28%, Si 23%; shifts SiO₄ groups"}, {"frequency_cm-1": 143, "symmetry": "B3g", "allowed_in": "Raman", "gruneisen_parameter": 0.6, "slope_cm-1_per_GPa": 0.7, "kinetic_energy_and_motion": "Ca 67%, O 25%"}, {"frequency_cm-1": 148, "symmetry": "Ag", "allowed_in": "Raman", "gruneisen_parameter": 1.4, "slope_cm-1_per_GPa": 1.9, "kinetic_energy_and_motion": "Ca 66%, O 25%"}, {"frequency_cm-1": 165, "symmetry": "B2g", "allowed_in": "Raman", "gruneisen_parameter": 0.8, "slope_cm-1_per_GPa": 1.2, "kinetic_energy_and_motion": "Ca 53%, O 27%, Si 20%"}, {"frequency_cm-1": 169, "symmetry": "B1u", "allowed_in": "infrared", "gruneisen_parameter": 2.0, "slope_cm-1_per_GPa": 3.1, "kinetic_energy_and_motion": "O 43%, Mg 22%, Si 20%; shifts SiO₄ groups"}, {"frequency_cm-1": 173, "symmetry": "Ag", "allowed_in": "Raman", "gruneisen_parameter": 0.69, "slope_cm-1_per_GPa": 1.1, "kinetic_energy_and_motion": "Ca 50%, O 29%, Si 21%"}, {"frequency_cm-1": 197, "symmetry": "Au", "allowed_in": "neither Raman nor infrared", "gruneisen_parameter": 2.2, "slope_cm-1_per_GPa": 4.0, "kinetic_energy_and_motion": "Mg 60%, O 30%; stretches Mg–O"}, {"frequency_cm-1": 199, "symmetry": "Au", "allowed_in": "neither Raman nor infrared", "gruneisen_parameter": 1.68, "slope_cm-1_per_GPa": 3.0, "kinetic_energy_and_motion": "Mg 69%, Ca 17%"}, {"frequency_cm-1": 199, "symmetry": "B2u", "allowed_in": "infrared", "gruneisen_parameter": 2.52, "slope_cm-1_per_GPa": 4.6, "kinetic_energy_and_motion": "Mg 78%; stretches Mg–O"}, {"frequency_cm-1": 202, "symmetry": "B3u", "allowed_in": "infrared", "gruneisen_parameter": 1.65, "slope_cm-1_per_GPa": 3.0, "kinetic_energy_and_motion": "Ca 88%"}, {"frequency_cm-1": 202, "symmetry": "B1u", "allowed_in": "infrared", "gruneisen_parameter": 1.36, "slope_cm-1_per_GPa": 2.5, "kinetic_energy_and_motion": "Ca 68%, Mg 20%"}, {"frequency_cm-1": 205, "symmetry": "B2u", "allowed_in": "infrared", "gruneisen_parameter": 2.06, "slope_cm-1_per_GPa": 3.9, "kinetic_energy_and_motion": "Mg 34%, O 32%, Ca 30%"}, {"frequency_cm-1": 216, "symmetry": "B1g", "allowed_in": "Raman", "gruneisen_parameter": 1.26, "slope_cm-1_per_GPa": 2.5, "kinetic_energy_and_motion": "Ca 52%, O 29%, Si 19%"}, {"frequency_cm-1": 217, "symmetry": "B2g", "allowed_in": "Raman", "gruneisen_parameter": 1.24, "slope_cm-1_per_GPa": 2.5, "kinetic_energy_and_motion": "Ca 48%, O 38%"}, {"frequency_cm-1": 238, "symmetry": "B2u", "allowed_in": "infrared", "gruneisen_parameter": 0.59, "slope_cm-1_per_GPa": 1.3, "kinetic_energy_and_motion": "Mg 48%, O 28%, Ca 20%"}, {"frequency_cm-1": 243, "symmetry": "B1u", "allowed_in": "infrared", "gruneisen_parameter": 1.44, "slope_cm-1_per_GPa": 3.2, "kinetic_energy_and_motion": "Ca 69%, Mg 15%"}, {"frequency_cm-1": 245, "symmetry": "B3g", "allowed_in": "Raman", "gruneisen_parameter": 1.53, "slope_cm-1_per_GPa": 3.4, "kinetic_energy_and_motion": "O 94%; turns SiO₄ groups"}, {"frequency_cm-1": 258, "symmetry": "B1g", "allowed_in": "Raman", "gruneisen_parameter": 1.53, "slope_cm-1_per_GPa": 3.6, "kinetic_energy_and_motion": "O 83%, Ca 16%; turns SiO₄ groups"}, {"frequency_cm-1": 259, "symmetry": "Ag", "allowed_in": "Raman", "gruneisen_parameter": 1.9, "slope_cm-1_per_GPa": 4.5, "kinetic_energy_and_motion": "O 53%, Si 26%, Ca 21%; shifts SiO₄ groups"}, {"frequency_cm-1": 261, "symmetry": "Au", "allowed_in": "neither Raman nor infrared", "gruneisen_parameter": 1.64, "slope_cm-1_per_GPa": 3.9, "kinetic_energy_and_motion": "Ca 49%, O 35%"}, {"frequency_cm-1": 271, "symmetry": "B2g", "allowed_in": "Raman", "gruneisen_parameter": 1.55, "slope_cm-1_per_GPa": 3.8, "kinetic_energy_and_motion": "O 61%, Si 23%, Ca 16%; shifts SiO₄ groups"}, {"frequency_cm-1": 271, "symmetry": "B1g", "allowed_in": "Raman", "gruneisen_parameter": 1.32, "slope_cm-1_per_GPa": 3.3, "kinetic_energy_and_motion": "O 79%, Si 18%; turns SiO₄ groups"}, {"frequency_cm-1": 272, "symmetry": "B3g", "allowed_in": "Raman", "gruneisen_parameter": 1.32, "slope_cm-1_per_GPa": 3.3, "kinetic_energy_and_motion": "O 72%, Si 20%"}, {"frequency_cm-1": 277, "symmetry": "Ag", "allowed_in": "Raman", "gruneisen_parameter": 2.02, "slope_cm-1_per_GPa": 5.1, "kinetic_energy_and_motion": "O 49%, Ca 43%"}, {"frequency_cm-1": 279, "symmetry": "B3u", "allowed_in": "infrared", "gruneisen_parameter": 2.21, "slope_cm-1_per_GPa": 5.6, "kinetic_energy_and_motion": "Ca 49%, O 39%"}, {"frequency_cm-1": 302, "symmetry": "B3u", "allowed_in": "infrared", "gruneisen_parameter": 1.25, "slope_cm-1_per_GPa": 3.5, "kinetic_energy_and_motion": "Mg 69%"}, {"frequency_cm-1": 305, "symmetry": "B1u", "allowed_in": "infrared", "gruneisen_parameter": 1.26, "slope_cm-1_per_GPa": 3.5, "kinetic_energy_and_motion": "Mg 41%, O 38%, Si 16%"}, {"frequency_cm-1": 306, "symmetry": "B2g", "allowed_in": "Raman", "gruneisen_parameter": 1.88, "slope_cm-1_per_GPa": 5.2, "kinetic_energy_and_motion": "O 91%; turns SiO₄ groups"}, {"frequency_cm-1": 308, "symmetry": "B2u", "allowed_in": "infrared", "gruneisen_parameter": 2.11, "slope_cm-1_per_GPa": 5.9, "kinetic_energy_and_motion": "O 66%, Mg 32%; turns SiO₄ groups"}, {"frequency_cm-1": 310, "symmetry": "Ag", "allowed_in": "Raman", "gruneisen_parameter": 1.48, "slope_cm-1_per_GPa": 4.2, "kinetic_energy_and_motion": "O 79%"}, {"frequency_cm-1": 316, "symmetry": "B1u", "allowed_in": "infrared", "gruneisen_parameter": 1.74, "slope_cm-1_per_GPa": 5.0, "kinetic_energy_and_motion": "Mg 65%, O 22%; stretches Mg–O"}, {"frequency_cm-1": 318, "symmetry": "Au", "allowed_in": "neither Raman nor infrared", "gruneisen_parameter": 1.99, "slope_cm-1_per_GPa": 5.8, "kinetic_energy_and_motion": "O 58%, Mg 39%; turns SiO₄ groups"}, {"frequency_cm-1": 324, "symmetry": "B3u", "allowed_in": "infrared", "gruneisen_parameter": 1.99, "slope_cm-1_per_GPa": 5.9, "kinetic_energy_and_motion": "Mg 76%, O 16%; stretches Mg–O"}, {"frequency_cm-1": 326, "symmetry": "B3g", "allowed_in": "Raman", "gruneisen_parameter": 1.66, "slope_cm-1_per_GPa": 4.9, "kinetic_energy_and_motion": "O 72%, Ca 17%"}, {"frequency_cm-1": 336, "symmetry": "B1g", "allowed_in": "Raman", "gruneisen_parameter": 1.44, "slope_cm-1_per_GPa": 4.4, "kinetic_energy_and_motion": "O 72%, Ca 25%"}, {"frequency_cm-1": 336, "symmetry": "B2g", "allowed_in": "Raman", "gruneisen_parameter": 1.07, "slope_cm-1_per_GPa": 3.3, "kinetic_energy_and_motion": "Ca 66%, Si 17%, O 17%"}, {"frequency_cm-1": 361, "symmetry": "B2u", "allowed_in": "infrared", "gruneisen_parameter": 1.59, "slope_cm-1_per_GPa": 5.2, "kinetic_energy_and_motion": "O 79%; turns SiO₄ groups"}, {"frequency_cm-1": 364, "symmetry": "Au", "allowed_in": "neither Raman nor infrared", "gruneisen_parameter": 1.39, "slope_cm-1_per_GPa": 4.6, "kinetic_energy_and_motion": "O 74%; turns SiO₄ groups"}, {"frequency_cm-1": 371, "symmetry": "B1u", "allowed_in": "infrared", "gruneisen_parameter": 1.25, "slope_cm-1_per_GPa": 4.2, "kinetic_energy_and_motion": "O 67%, Mg 21%"}, {"frequency_cm-1": 375, "symmetry": "B3u", "allowed_in": "infrared", "gruneisen_parameter": 1.15, "slope_cm-1_per_GPa": 3.9, "kinetic_energy_and_motion": "O 78%; turns SiO₄ groups"}, {"frequency_cm-1": 395, "symmetry": "Au", "allowed_in": "neither Raman nor infrared", "gruneisen_parameter": 1.24, "slope_cm-1_per_GPa": 4.5, "kinetic_energy_and_motion": "O 56%, Mg 42%; stretches Mg–O"}, {"frequency_cm-1": 396, "symmetry": "B2u", "allowed_in": "infrared", "gruneisen_parameter": 1.37, "slope_cm-1_per_GPa": 4.9, "kinetic_energy_and_motion": "O 49%, Mg 47%; stretches Mg–O"}, {"frequency_cm-1": 404, "symmetry": "Ag", "allowed_in": "Raman", "gruneisen_parameter": 1.23, "slope_cm-1_per_GPa": 4.5, "kinetic_energy_and_motion": "O 95%; bends SiO₄ groups"}, {"frequency_cm-1": 405, "symmetry": "B1g", "allowed_in": "Raman", "gruneisen_parameter": 1.05, "slope_cm-1_per_GPa": 3.9, "kinetic_energy_and_motion": "O 99%; bends SiO₄ groups"}, {"frequency_cm-1": 410, "symmetry": "B2g", "allowed_in": "Raman", "gruneisen_parameter": 1.11, "slope_cm-1_per_GPa": 4.2, "kinetic_energy_and_motion": "O 96%; bends SiO₄ groups"}, {"frequency_cm-1": 413, "symmetry": "B3g", "allowed_in": "Raman", "gruneisen_parameter": 1.15, "slope_cm-1_per_GPa": 4.3, "kinetic_energy_and_motion": "O 96%; bends SiO₄ groups"}, {"frequency_cm-1": 438, "symmetry": "B3u", "allowed_in": "infrared", "gruneisen_parameter": 1.29, "slope_cm-1_per_GPa": 5.2, "kinetic_energy_and_motion": "O 57%, Mg 42%; stretches Mg–O"}, {"frequency_cm-1": 444, "symmetry": "B1u", "allowed_in": "infrared", "gruneisen_parameter": 1.37, "slope_cm-1_per_GPa": 5.5, "kinetic_energy_and_motion": "O 71%, Mg 17%; bends SiO₄ groups"}, {"frequency_cm-1": 448, "symmetry": "B2u", "allowed_in": "infrared", "gruneisen_parameter": 1.03, "slope_cm-1_per_GPa": 4.2, "kinetic_energy_and_motion": "O 61%, Mg 33%; bends SiO₄ groups"}, {"frequency_cm-1": 451, "symmetry": "Au", "allowed_in": "neither Raman nor infrared", "gruneisen_parameter": 1.09, "slope_cm-1_per_GPa": 4.5, "kinetic_energy_and_motion": "O 59%, Mg 35%; bends SiO₄ groups"}, {"frequency_cm-1": 476, "symmetry": "B1u", "allowed_in": "infrared", "gruneisen_parameter": 1.27, "slope_cm-1_per_GPa": 5.5, "kinetic_energy_and_motion": "Mg 62%, O 37%; stretches Mg–O"}, {"frequency_cm-1": 481, "symmetry": "B3u", "allowed_in": "infrared", "gruneisen_parameter": 1.15, "slope_cm-1_per_GPa": 5.0, "kinetic_energy_and_motion": "O 58%, Mg 41%; stretches Mg–O"}, {"frequency_cm-1": 506, "symmetry": "B2u", "allowed_in": "infrared", "gruneisen_parameter": 0.44, "slope_cm-1_per_GPa": 2.0, "kinetic_energy_and_motion": "O 77%, Si 21%; bends SiO₄ groups"}, {"frequency_cm-1": 511, "symmetry": "Au", "allowed_in": "neither Raman nor infrared", "gruneisen_parameter": 0.51, "slope_cm-1_per_GPa": 2.4, "kinetic_energy_and_motion": "O 74%, Si 20%; bends SiO₄ groups"}, {"frequency_cm-1": 517, "symmetry": "B3u", "allowed_in": "infrared", "gruneisen_parameter": 0.53, "slope_cm-1_per_GPa": 2.5, "kinetic_energy_and_motion": "O 71%, Si 23%; bends SiO₄ groups"}, {"frequency_cm-1": 525, "symmetry": "B1u", "allowed_in": "infrared", "gruneisen_parameter": 0.63, "slope_cm-1_per_GPa": 3.0, "kinetic_energy_and_motion": "O 85%; bends SiO₄ groups"}, {"frequency_cm-1": 530, "symmetry": "Ag", "allowed_in": "Raman", "gruneisen_parameter": 0.45, "slope_cm-1_per_GPa": 2.2, "kinetic_energy_and_motion": "O 84%, Si 16%; bends SiO₄ groups"}, {"frequency_cm-1": 559, "symmetry": "B2g", "allowed_in": "Raman", "gruneisen_parameter": 0.58, "slope_cm-1_per_GPa": 3.0, "kinetic_energy_and_motion": "O 86%; bends SiO₄ groups"}, {"frequency_cm-1": 571, "symmetry": "B3g", "allowed_in": "Raman", "gruneisen_parameter": 0.46, "slope_cm-1_per_GPa": 2.4, "kinetic_energy_and_motion": "O 86%; bends SiO₄ groups"}, {"frequency_cm-1": 576, "symmetry": "B1g", "allowed_in": "Raman", "gruneisen_parameter": 0.53, "slope_cm-1_per_GPa": 2.8, "kinetic_energy_and_motion": "O 85%; bends SiO₄ groups"}, {"frequency_cm-1": 583, "symmetry": "B1u", "allowed_in": "infrared", "gruneisen_parameter": 0.54, "slope_cm-1_per_GPa": 2.9, "kinetic_energy_and_motion": "O 66%, Si 26%; bends SiO₄ groups"}, {"frequency_cm-1": 586, "symmetry": "Ag", "allowed_in": "Raman", "gruneisen_parameter": 0.66, "slope_cm-1_per_GPa": 3.5, "kinetic_energy_and_motion": "O 76%, Si 23%; bends SiO₄ groups"}, {"frequency_cm-1": 591, "symmetry": "B3u", "allowed_in": "infrared", "gruneisen_parameter": 0.57, "slope_cm-1_per_GPa": 3.1, "kinetic_energy_and_motion": "O 67%, Si 24%; bends SiO₄ groups"}, {"frequency_cm-1": 599, "symmetry": "B2g", "allowed_in": "Raman", "gruneisen_parameter": 0.67, "slope_cm-1_per_GPa": 3.7, "kinetic_energy_and_motion": "O 75%, Si 23%; bends SiO₄ groups"}, {"frequency_cm-1": 818, "symmetry": "Ag", "allowed_in": "Raman", "gruneisen_parameter": 0.46, "slope_cm-1_per_GPa": 3.4, "kinetic_energy_and_motion": "O 81%, Si 19%; stretches Si–O"}, {"frequency_cm-1": 825, "symmetry": "B3u", "allowed_in": "infrared", "gruneisen_parameter": 0.49, "slope_cm-1_per_GPa": 3.7, "kinetic_energy_and_motion": "O 94%; stretches Si–O"}, {"frequency_cm-1": 826, "symmetry": "B1u", "allowed_in": "infrared", "gruneisen_parameter": 0.52, "slope_cm-1_per_GPa": 3.9, "kinetic_energy_and_motion": "O 99%; stretches Si–O symmetrically"}, {"frequency_cm-1": 827, "symmetry": "B2g", "allowed_in": "Raman", "gruneisen_parameter": 0.47, "slope_cm-1_per_GPa": 3.6, "kinetic_energy_and_motion": "O 79%, Si 21%; stretches Si–O"}, {"frequency_cm-1": 850, "symmetry": "Ag", "allowed_in": "Raman", "gruneisen_parameter": 0.54, "slope_cm-1_per_GPa": 4.2, "kinetic_energy_and_motion": "O 74%, Si 25%; stretches Si–O"}, {"frequency_cm-1": 854, "symmetry": "B2g", "allowed_in": "Raman", "gruneisen_parameter": 0.55, "slope_cm-1_per_GPa": 4.3, "kinetic_energy_and_motion": "O 75%, Si 24%; stretches Si–O"}, {"frequency_cm-1": 874, "symmetry": "B3u", "allowed_in": "infrared", "gruneisen_parameter": 0.5, "slope_cm-1_per_GPa": 4.0, "kinetic_energy_and_motion": "O 61%, Si 36%; stretches Si–O antisymmetrically"}, {"frequency_cm-1": 874, "symmetry": "B2u", "allowed_in": "infrared", "gruneisen_parameter": 0.55, "slope_cm-1_per_GPa": 4.3, "kinetic_energy_and_motion": "O 58%, Si 42%; stretches Si–O antisymmetrically"}, {"frequency_cm-1": 882, "symmetry": "B3g", "allowed_in": "Raman", "gruneisen_parameter": 0.54, "slope_cm-1_per_GPa": 4.4, "kinetic_energy_and_motion": "O 55%, Si 45%; stretches Si–O antisymmetrically"}, {"frequency_cm-1": 889, "symmetry": "Au", "allowed_in": "neither Raman nor infrared", "gruneisen_parameter": 0.51, "slope_cm-1_per_GPa": 4.1, "kinetic_energy_and_motion": "O 56%, Si 43%; stretches Si–O antisymmetrically"}, {"frequency_cm-1": 898, "symmetry": "B1g", "allowed_in": "Raman", "gruneisen_parameter": 0.51, "slope_cm-1_per_GPa": 4.2, "kinetic_energy_and_motion": "O 54%, Si 46%; stretches Si–O antisymmetrically"}, {"frequency_cm-1": 951, "symmetry": "B1u", "allowed_in": "infrared", "gruneisen_parameter": 0.51, "slope_cm-1_per_GPa": 4.4, "kinetic_energy_and_motion": "O 54%, Si 44%; stretches Si–O antisymmetrically"}, {"frequency_cm-1": 953, "symmetry": "Ag", "allowed_in": "Raman", "gruneisen_parameter": 0.64, "slope_cm-1_per_GPa": 5.6, "kinetic_energy_and_motion": "O 55%, Si 45%; stretches Si–O antisymmetrically"}, {"frequency_cm-1": 958, "symmetry": "B2g", "allowed_in": "Raman", "gruneisen_parameter": 0.64, "slope_cm-1_per_GPa": 5.5, "kinetic_energy_and_motion": "O 56%, Si 44%; stretches Si–O antisymmetrically"}, {"frequency_cm-1": 965, "symmetry": "B3u", "allowed_in": "infrared", "gruneisen_parameter": 0.62, "slope_cm-1_per_GPa": 5.4, "kinetic_energy_and_motion": "O 53%, Si 47%; stretches Si–O antisymmetrically"}, {"frequency_cm-1": 965, "symmetry": "B1u", "allowed_in": "infrared", "gruneisen_parameter": 0.59, "slope_cm-1_per_GPa": 5.2, "kinetic_energy_and_motion": "O 55%, Si 44%; stretches Si–O antisymmetrically"}], "bulk_modulus_GPa": 110, "percent_change_of_axes_for_1_percent_of_volume": {"a": 0.45, "b": 0.29, "c": 0.26}}, "measured": ["Measured: bulk modulus 113 GPa (monticellite, 300 K).", "Measured: bulk modulus 113.4 GPa (monticellite, 298 K).", "Measured: bulk modulus 113 GPa (monticellite, single crystal, pressure derivative assumed 4, static compression XRD)."], "ground_state": {"method": "r²SCAN", "program": "dft", "energy_above_hull_meV_per_atom": 0, "magnetic_order": "none"}, "notes_on_the_results": {"notes": ["A separate calculation of its harmonic spectrum, by frozen waves, found no imaginary mode at its own wavevectors.", "The remaining notes are on the crystal's structure and ground state.", "Learned potentials relaxed some other structures of this formula and put them higher, and DFT didn't calculate them, so one may still be lower."]}, "run_times": {"this_property": ["r²SCAN relaxation in a fixed cell, 6 runs (28 atoms, 120 k-points): from 11 s (2 steps) to 25 s (5 steps) on 16 vCPUs (AMD EPYC), summing to 1.8 min.", "r²SCAN DFPT Γ-point phonons with their ground state, 3 runs (28 atoms, 24 k-points): 31 to 60 s each on 16 vCPUs, summing to 2.1 min.", "Together these used 62 vCPU-minutes."]}}